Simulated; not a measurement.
{"formula": "Ag2MgF4", "space_group": "I4/mmm", "property": "elastic stiffness", "method": {"name": "r²SCAN, from the stresses under strains of about 1% with the atoms relaxed, at 0 K", "program": "dft", "known_error": "In our tests of r²SCAN on semiconductors and insulators without moments, the bulk modulus was typically 6% from the measured one (167 crystals), and the shear modulus 4%, mostly too high (57)."}, "notes": ["The constants are the independent ones, in Voigt's notation, with x along a and y in the plane of a and b.", "The first three moduli are a polycrystal's, as Hill's means of Reuss's and Voigt's bounds, and they give the sound speeds and the Debye temperature. The hydrostatic bulk modulus is a single crystal's, in the limit of zero pressure. The minimum conductivity is Cahill's estimate of what vibrations alone would carry in the same solid fully disordered, at high temperature, and isn't the crystal's.", "An elastically stable crystal can still have unstable vibrations.", "The remaining notes are on the crystal's structure and ground state.", "r²SCAN puts Cu's and Ag's filled d levels too high, so such a compound's gap is typically 1 to 2 eV too narrow, and can close."], "caution": "Some of these results are doubtful; see the notes after them.", "structure": {"cell": {"a": 3.872, "c": 12.28}, "sites": [["Ag", "4e", 0, 0, 0.3482], ["Mg", "2a", 0, 0, 0], ["F", "4c", 0, 0.5, 0], ["F", "4e", 0, 0, 0.1616]], "relaxed_in": "r²SCAN", "starting_structure": "a calculated one from the Alexandria database"}, "values": {"bulk_modulus_GPa": 80.6, "shear_modulus_GPa": 13.0, "young_modulus_GPa": 37.1, "poisson_ratio": 0.42, "elastically_stable": true, "elastic_constants_GPa": {"C11": 129, "C12": 44.9, "C13": 60.3, "C33": 140, "C44": 1.9, "C66": 26.7}, "density_g_per_cm3": 5.7, "hydrostatic_bulk_modulus_GPa": 80.2, "bulk_modulus_bounds_GPa": [80.2, 81.0], "shear_modulus_bounds_GPa": [4.5, 21.6], "universal_anisotropy_index": 19, "bulk_over_shear_modulus": 6.19, "young_moduli_along_x_y_z_GPa": [99.6, 99.6, 97.8], "linear_compressibilities_along_x_y_z_per_TPa": [4.66, 4.66, 3.14], "longitudinal_sound_speed_km_per_s": 4.15, "transverse_sound_speed_km_per_s": 1.51, "mean_sound_speed_km_per_s": 1.72, "debye_temperature_K": 217, "minimum_lattice_thermal_conductivity_W_per_m_K": 0.72}, "ground_state": {"method": "r²SCAN", "program": "dft", "energy_above_hull_meV_per_atom": 37, "magnetic_order": "none"}, "notes_on_the_results": {"notes": ["The crystal is so anisotropic that its polycrystal's shear modulus, and what follows from that, is only a rough guide. The stiffness against the strain ε₄ is so near zero that a small error could make the crystal unstable."]}, "run_times": {"this_property": ["r²SCAN relaxation in a fixed cell for the elastic constants, 2 runs (7 atoms, 243 k-points, 4 steps): 6 to 7 s each on 16 vCPUs (AMD EPYC).", "r²SCAN relaxation in a fixed cell for the elastic constants, 3 runs (7 atoms, 243 k-points): from 6 s (1 step) to 14 s (4 steps) on 4 vCPUs (AMD EPYC), summing to 33 s.", "Together these used 5.7 vCPU-minutes."]}}